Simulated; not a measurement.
{"formula": "CaHfO3", "space_group": "P4/mbm", "property": "electric field gradients and quadrupole couplings", "method": {"name": "r²SCAN", "program": "dft", "known_error": "In our tests on 74 crystals, 83 quadrupole couplings of various elements lay typically 10% from the measured ones, and within 25% four times in five, though small ones can be far off."}, "notes": ["The gradients are for atoms at rest. Vzz is the tensor's principal value of largest size. A coupling is the size of eQVzz/h, for the isotope's tabulated quadrupole moment Q (Stone, IAEA, INDC(NDS)-0833, 2021). A site's number counts its element's sites in the structure's order.", "Spin–orbit coupling is left out, which can move the gradients at and beside Hf. In our tests it moved some heavy elements' by next to nothing, and Bi's in Bi₂Se₃ by over half.", "The remaining notes are on the crystal's structure and ground state.", "The gap in r²SCAN is typically 20 to 30% too narrow, by our tests.", "With spin–orbit coupling a gap in r²SCAN is usually too narrow, so it needn't be nearer the real one than the gap without."], "caution": "Some of these results are doubtful; see the notes after them.", "structure": {"cell": {"a": 5.623, "c": 4.099}, "sites": [["Ca", "2c", 0, 0.5, 0.5], ["Hf", "2a", 0, 0, 0], ["O", "2b", 0, 0, 0.5], ["O", "4g", 0.1765, 0.6765, 0]], "relaxed_in": "r²SCAN", "starting_structure": "a calculated one from the Alexandria database"}, "values": {"sites": {"Ca": {"Vzz_1e21_V_per_m2": 4.87, "asymmetry": 0.81, "isotope": "43Ca", "quadrupole_coupling_size_MHz": 4.8, "highest_NQR_line_MHz": 0.957}, "Hf": {"Vzz_1e21_V_per_m2": -3.58, "asymmetry": 0.0, "isotope": "177Hf", "quadrupole_coupling_size_MHz": 292, "highest_NQR_line_MHz": 62.5}, "O1": {"Vzz_1e21_V_per_m2": -2.26, "asymmetry": 0.0, "Vzz_axis": "along c (towards a neighbouring Hf)", "isotope": "17O", "quadrupole_coupling_size_MHz": 1.4, "highest_NQR_line_MHz": 0.419}, "O2": {"Vzz_1e21_V_per_m2": 1.4, "asymmetry": 0.5, "Vzz_axis": "along c", "isotope": "17O", "quadrupole_coupling_size_MHz": 0.865, "highest_NQR_line_MHz": 0.248}}}, "ground_state": {"method": "r²SCAN", "program": "dft", "energy_above_hull_meV_per_atom": 71, "magnetic_order": "none"}, "notes_on_the_results": {"notes": ["By Löwdin's projections, O1's p orbital along the axis of Vzz holds 1.68 electrons, and the two across it 1.68 each on average; O2's p orbital along the axis of Vzz holds 1.68 electrons, and the two across it 1.68 each on average. These counts move charge from anions to cations, so they compare only between sites with like neighbours, and to about 0.03 electron. In our tests an imbalance of under 0.2 electron followed the gradient poorly.", "Where the asymmetry is near 1, Vzz's sign and axis say little.", "The remaining notes are on the crystal's structure and ground state.", "The crystal lies 71 meV per atom above another structure of this formula, one from the Materials Project in space group Pnma."]}, "run_times": {"this_property": ["r²SCAN single point with electric field gradients (10 atoms, 300 k-points): 10 s on 4 vCPUs (AMD EPYC).", "r²SCAN single point (10 atoms, 300 k-points): 12 s on 4 vCPUs (AMD EPYC).", "Together these used 88 vCPU-seconds."]}}